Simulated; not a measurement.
{"material": "amorphous Si₈₂P₁₈ oxide", "nominal_atomic_percent": {"O": 67.64, "P": 5.83, "Si": 26.54}, "how_its_cells_were_made": "The learned potential PET-MAD-S 1.6 cooled 6 melts of about 102 atoms (starting temperature 4400 to 4500 K) at 98 to 99 K/ps, with its pressure corrected to DFT's, to 45% of their starting temperature, and then to 300 K in a few ps. VASP, in r²SCAN+rVV10 without spin, then relaxed each glass's atoms and volume at 0 K. Springs kept the hot anions from pairing. So fast a quench leaves more disorder than a real glass has, and the composition may really crystallise or unmix.", "cell": "Number 4 of 6. One cell's values scatter about the glass's.", "atoms_in_the_cell": {"O": 69, "P": 6, "Si": 27}, "structure": {"method": "A learned potential's quench, last relaxed in r²SCAN+rVV10 by our DFT code.", "cubic_cell_side_angstrom": 11.325, "positions_angstrom": {"O": [[1.38, 5.4, 4.41], [7.5, 1.84, 5.34], [11.14, 4.94, 2.05], [10.9, 8.24, 3.81], [4.67, 7.04, 1.46], [9.34, 6.68, 2.34], [3.6, 5.43, 8.35], [8.84, 7.51, 9.55], [9.88, 9.57, 8.26], [6.32, 5.72, 11.17], [5.14, 11.08, 2.34], [9.87, 1.14, 4.48], [3.56, 2.8, 7.95], [6.53, 2.43, 1.79], [9.24, 4.15, 7.33], [5.84, 3.49, 4.17], [8.53, 2.79, 3.02], [1.55, 1.26, 9.68], [0.1, 2.1, 2.52], [1.34, 10.07, 4.28], [10.17, 6.22, 0.1], [7.66, 0.22, 3.36], [3.06, 8.03, 8.1], [0.04, 8.06, 9.81], [9.27, 1.93, 0.82], [0.65, 8.35, 7.21], [2.53, 9.99, 6.36], [5.63, 0.94, 8.6], [0.12, 3.22, 8.63], [5.31, 9.69, 8.21], [7.28, 10.42, 1.07], [5.36, 10.66, 10.53], [7.84, 9.96, 9.86], [1.99, 7.68, 3.17], [2.72, 1.01, 6.55], [0.29, 4.95, 6.61], [2.07, 10.43, 10.96], [0.24, 2.87, 11.28], [7.43, 3.26, 11.09], [1.09, 1.08, 4.8], [10.26, 5.79, 4.73], [6.62, 3.9, 6.64], [2.36, 3.76, 9.99], [4.94, 1.95, 6.07], [7.31, 4.8, 9.01], [5.58, 7.02, 7.89], [8.71, 4.58, 1.3], [2.89, 3.41, 5.6], [11.15, 3.43, 4.72], [10.67, 5.7, 8.92], [3.4, 11.09, 9.0], [2.55, 7.34, 5.71], [5.01, 4.55, 2.03], [0.98, 10.4, 8.77], [2.53, 0.23, 1.88], [5.02, 3.83, 9.93], [4.28, 7.15, 10.21], [7.69, 6.24, 6.87], [6.18, 7.86, 5.63], [3.89, 6.05, 3.85], [6.39, 8.29, 11.23], [8.46, 7.68, 4.53], [4.08, 2.13, 2.68], [0.82, 9.46, 1.77], [0.08, 0.37, 0.66], [6.38, 6.51, 3.37], [7.58, 8.59, 7.54], [3.53, 0.08, 4.31], [6.59, 9.16, 3.33]], "P": [[2.04, 11.14, 9.6], [9.92, 5.48, 1.48], [0.14, 4.86, 5.08], [6.73, 7.44, 7.0], [5.11, 10.95, 8.95], [3.45, 2.35, 6.45]], "Si": [[11.25, 1.87, 4.11], [1.06, 2.83, 9.91], [9.79, 7.11, 3.84], [4.98, 6.02, 2.68], [6.69, 9.86, 11.01], [6.91, 7.82, 4.12], [10.71, 4.46, 7.92], [8.52, 8.94, 8.85], [2.21, 11.22, 5.26], [6.52, 4.32, 10.36], [4.08, 6.95, 8.64], [1.35, 10.81, 1.09], [10.26, 6.85, 9.97], [3.69, 3.96, 9.05], [3.82, 0.55, 2.81], [6.66, 10.59, 2.55], [2.48, 6.63, 4.28], [0.95, 8.92, 3.29], [10.86, 1.86, 1.03], [0.06, 9.07, 8.52], [7.71, 4.68, 7.49], [2.23, 8.49, 6.78], [8.37, 1.53, 3.99], [5.42, 7.03, 0.02], [8.07, 2.96, 1.33], [6.22, 2.78, 5.56], [5.37, 3.1, 2.66]]}}, "density": {"method": "The volume that VASP's r²SCAN+rVV10 gave after the learned potential's quench.", "known_error": "It was 4% from the measured density (root mean square) in 45 oxide glasses and dense films.", "g_per_cm3": 2.34}, "thermal_conductivity": {"method": "Calculated by the harmonic theory of Allen and Feldman, in r²SCAN+rVV10 without spin, by our plane-wave PAW DFT code. That relaxed the cell's atoms again at its volume, to 0.003 eV/Å, and found its force constants by perturbation theory, at 500 eV and Γ. They were interpolated to 4×4×4 wavevectors, with the long-ranged forces of the Born charges. A mode's diffusivity sums its couplings to the others by the heat flux, and we gave that sum's delta function a Gaussian's standard deviation of 1.5 meV, which is four spacings of the lower half of the modes. The modes have Bose–Einstein statistics, and the structure is frozen at every temperature. Anharmonicity, the long free paths of sound waves, any electrons' heat and a film's interfaces are left out.", "known_error": "It usually reads low, and it failed its check on films. For about 55 bulk oxide glasses at room temperature, it gave a median 0.8 of the measured value, and 0.65 to 1.1 for eight in ten. About a quarter of those were measured as diffusivities, which we multiplied by our own heat capacities. For 19 oxide and nitride films the median was 0.8 too, but that range was 0.5 to 1.6, and it predicted the changes between one laboratory's films no better than assuming none. In–Zn and In–Ga–Zn oxides read 0.45 to 0.75, and no oxide of Hf or Zr could be checked. Other temperatures are nearly unchecked, and the cold values can be much lower still, as Si₃N₄'s was at 100 K.", "at_300_k_w_per_m_k": 1.06, "along_x_y_and_z_at_300_k_w_per_m_k": [1.06, 1.03, 1.11], "by_temperature_w_per_m_k": {"100 K": 0.543, "150 K": 0.748, "200 K": 0.888, "250 K": 0.989, "300 K": 1.06, "400 K": 1.17, "500 K": 1.23, "600 K": 1.28}}, "dielectric_response": {"method": "Perturbation theory in r²SCAN+rVV10 by our DFT code, on a shifted 2×2×2 mesh, with the ions' part from the harmonic modes at Γ. One soft mode can dominate that part in a cell.", "known_error": "These weren't themselves checked against measurements. In 356 oxide cells both constants were a median 2% above those of a method in VASP, whose static constant erred by about 25% against measured oxides. That one was 1.6 to 1.8 times too high for five of nine films with much La or Zr, and only 0.4 to 0.6 of the four highest measured constants, those of Nb₂O₅, SrTa₂O₆, LaLuO₃ and a bismuth borate.", "electronic_dielectric_constant": 2.22, "static_dielectric_constant": 4.44, "mean_born_charges_e": {"O": -1.62, "P": 3.61, "Si": 3.34}}, "run_times": ["r²SCAN+rVV10 relaxation, perturbation theory with a field and Allen–Feldman sums in our DFT code (102 atoms): 418 s on 16 vCPUs (AMD EPYC)."]}